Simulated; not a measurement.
{"formula": "PbZrO4", "space_group": "I4_1md", "property": "band gap under pressure", "method": {"name": "r²SCAN, from cells of slightly less and more volume with the shape and atoms relaxed, at 0 K", "program": "dft", "known_error": "In our tests of r²SCAN on nine mostly stiff crystals without moments, the gap's dE/d ln V was on average 1.0 eV from the measured one and its dE/dP 7 meV per GPa, though a soft crystal's error per GPa can be many times that."}, "notes": ["The slopes leave out spin–orbit coupling, which can change them.", "The remaining notes are on the crystal's structure and ground state.", "The gap in r²SCAN is typically 20 to 30% too narrow, by our tests."], "structure": {"cell": {"a": 6.94, "c": 6.709}, "sites": [["Pb", "4a", 0, 0, 0], ["Zr", "4a", 0, 0, 0.4937], ["O", "8b", 0, 0.3033, 0.5061], ["O", "8b", 0, 0.3074, 0.9905]], "relaxed_in": "r²SCAN", "starting_structure": "a calculated one from the Alexandria database"}, "values": {"gap_slope_with_pressure_meV_per_GPa": 44.2, "gap_slope_with_log_volume_eV": -7.72, "least_direct_gap_slope_with_log_volume_eV": -7.72, "hydrostatic_bulk_modulus_GPa": 175}, "ground_state": {"method": "r²SCAN", "program": "dft", "energy_above_hull_meV_per_atom": 67, "band_gap_eV": 1.31, "band_gap_with_spin_orbit_eV": 1.34, "magnetic_order": "none"}, "notes_on_the_results": {"notes": ["With 2% less and more volume (steps of 0.02 in ln V), and the shape and atoms relaxed, the pressure changes by +3.67 and −3.32 GPa, which is a bulk modulus of 175 GPa. Each 1% of volume changes a by 0.42% and c by 0.16%.", "The r²SCAN gap changes by +159 meV when squeezed and by −150 meV when stretched, so dE/d ln V is −7.72 eV and dE/dP is 44.2 meV per GPa.", "The gap stays direct, so the least direct gap has nearly the same slope.", "The remaining notes are on the crystal's structure and ground state.", "Another structure of this formula, one built by analogy with a form of ZrGeO₄, in space group I4_1/a, lies 20 meV per atom below the crystal."]}, "run_times": {"this_property": ["r²SCAN relaxation in a fixed cell, 5 runs (12 atoms, 256 k-points): from 9 s (1 step) to 17 s (4 steps) on 16 vCPUs (AMD EPYC), summing to 69 s.", "r²SCAN single point with band energies, 3 runs (12 atoms, 4×4×4 k-mesh, bands at 38 k-points): 13 to 14 s each on 4 vCPUs (AMD EPYC), summing to 41 s.", "Together these used 21 vCPU-minutes."]}}